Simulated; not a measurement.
{"formula": "C13H9N4S3", "space_group": "P-1", "property": "electric field gradients and quadrupole couplings", "method": {"name": "r²SCAN+rVV10", "program": "dft", "known_error": "In our tests on 74 crystals, none a known magnet or with a U, 83 quadrupole couplings lay typically 10% from the measured ones, but small ones can be far off, and in four salts with nearly degenerate d orbitals Fe's Mössbauer splittings were mostly 1.6 to 3 times too large."}, "notes": ["The gradients are for atoms at rest. Vzz is the tensor's principal value of largest size. A coupling is the size of eQVzz/h, for the isotope's tabulated quadrupole moment Q (Stone, IAEA, INDC(NDS)-0833, 2021). A site's number counts its element's sites in the structure's order.", "The gradients are those of the magnetic state, whose order, uneven filling of the orbitals or slight distortion can give a site a gradient or an asymmetry that the structure's symmetry forbids. Where it makes a site's atoms differ, the largest is given. An NQR line leaves out the hyperfine field of that order, which would split it.", "Our tests had no ²H, and no ¹⁴N in a molecule. Where water or a CH₃, NH₃ or NH₄ group turns, a measured coupling is an average, and can be far smaller.", "The remaining notes are on the crystal's structure and ground state.", "r²SCAN+rVV10 can choose the wrong magnetic order, or give one to a crystal that really has none."], "caution": "Some of these results are doubtful; see the notes after them.", "values": {"sites": {"C1": {"Vzz_1e21_V_per_m2": 2.79, "asymmetry": 0.17}, "C2": {"Vzz_1e21_V_per_m2": 3.21, "asymmetry": 0.15}, "C3": {"Vzz_1e21_V_per_m2": 3.19, "asymmetry": 0.09}, "C4": {"Vzz_1e21_V_per_m2": 2.84, "asymmetry": 0.16}, "C5": {"Vzz_1e21_V_per_m2": 3.97, "asymmetry": 0.19}, "C6": {"Vzz_1e21_V_per_m2": 2.31, "asymmetry": 0.61}, "C7": {"Vzz_1e21_V_per_m2": 3.44, "asymmetry": 0.16}, "C8": {"Vzz_1e21_V_per_m2": 2.52, "asymmetry": 0.7}, "C9": {"Vzz_1e21_V_per_m2": -2.33, "asymmetry": 0.82}, "C10": {"Vzz_1e21_V_per_m2": -1.34, "asymmetry": 0.4}, "C11": {"Vzz_1e21_V_per_m2": -1.34, "asymmetry": 0.06}, "C12": {"Vzz_1e21_V_per_m2": -1.86, "asymmetry": 0.57}, "C13": {"Vzz_1e21_V_per_m2": 1.47, "asymmetry": 0.27}, "H1": {"Vzz_1e21_V_per_m2": 2.72, "asymmetry": 0.09, "isotope": "2H", "quadrupole_coupling_size_MHz": 0.188, "highest_NQR_line_MHz": 0.145}, "H2": {"Vzz_1e21_V_per_m2": 2.89, "asymmetry": 0.05, "isotope": "2H", "quadrupole_coupling_size_MHz": 0.2, "highest_NQR_line_MHz": 0.152}, "H3": {"Vzz_1e21_V_per_m2": 2.86, "asymmetry": 0.05, "isotope": "2H", "quadrupole_coupling_size_MHz": 0.198, "highest_NQR_line_MHz": 0.151}, "H4": {"Vzz_1e21_V_per_m2": 2.89, "asymmetry": 0.04, "isotope": "2H", "quadrupole_coupling_size_MHz": 0.2, "highest_NQR_line_MHz": 0.152}, "H5": {"Vzz_1e21_V_per_m2": 2.91, "asymmetry": 0.07, "isotope": "2H", "quadrupole_coupling_size_MHz": 0.201, "highest_NQR_line_MHz": 0.154}, "H6": {"Vzz_1e21_V_per_m2": 2.8, "asymmetry": 0.06, "isotope": "2H", "quadrupole_coupling_size_MHz": 0.194, "highest_NQR_line_MHz": 0.148}, "H7": {"Vzz_1e21_V_per_m2": 2.76, "asymmetry": 0.04, "isotope": "2H", "quadrupole_coupling_size_MHz": 0.191, "highest_NQR_line_MHz": 0.145}, "H8": {"Vzz_1e21_V_per_m2": 2.71, "asymmetry": 0.09, "isotope": "2H", "quadrupole_coupling_size_MHz": 0.187, "highest_NQR_line_MHz": 0.145}, "H9": {"Vzz_1e21_V_per_m2": 2.86, "asymmetry": 0.09, "isotope": "2H", "quadrupole_coupling_size_MHz": 0.198, "highest_NQR_line_MHz": 0.153}, "N1": {"Vzz_1e21_V_per_m2": -7.46, "asymmetry": 0.59, "Vzz_axis": "at 60° to its shortest bond (to C)", "isotope": "14N", "quadrupole_coupling_size_MHz": 3.69, "highest_NQR_line_MHz": 3.31}, "N2": {"Vzz_1e21_V_per_m2": -7.26, "asymmetry": 0.08, "Vzz_axis": "along a", "isotope": "14N", "quadrupole_coupling_size_MHz": 3.59, "highest_NQR_line_MHz": 2.76}, "N3": {"Vzz_1e21_V_per_m2": 6.66, "asymmetry": 0.62, "Vzz_axis": "at 45° to its shortest bond (to C)", "isotope": "14N", "quadrupole_coupling_size_MHz": 3.29, "highest_NQR_line_MHz": 2.98}, "N4": {"Vzz_1e21_V_per_m2": 6.8, "asymmetry": 0.9, "Vzz_axis": "at 45° to its shortest bond (to C)", "isotope": "14N", "quadrupole_coupling_size_MHz": 3.36, "highest_NQR_line_MHz": 3.28}, "S1": {"Vzz_1e21_V_per_m2": -28.7, "asymmetry": 0.88, "isotope": "33S", "quadrupole_coupling_size_MHz": 48.2, "highest_NQR_line_MHz": 27.1}, "S2": {"Vzz_1e21_V_per_m2": 21.8, "asymmetry": 0.89, "isotope": "33S", "quadrupole_coupling_size_MHz": 36.6, "highest_NQR_line_MHz": 20.6}, "S3": {"Vzz_1e21_V_per_m2": -21.8, "asymmetry": 0.75, "isotope": "33S", "quadrupole_coupling_size_MHz": 36.5, "highest_NQR_line_MHz": 19.9}}}, "structure": {"cell": {"a": 6.672, "b": 9.421, "c": 9.991, "alpha": 85.26, "beta": 88.22, "gamma": 78.77}, "sites": [["C", "2i", 0.1309, 0.4344, 0.1574], ["C", "2i", 0.1326, 0.4371, 0.2962], ["C", "2i", 0.1697, 0.3029, 0.099], ["C", "2i", 0.1734, 0.3072, 0.3766], ["C", "2i", 0.2133, 0.1006, 0.7059], ["C", "2i", 0.2099, 0.172, 0.1788], ["C", "2i", 0.2115, 0.1754, 0.3189], ["C", "2i", 0.2499, 0.0327, 0.1148], ["C", "2i", 0.269, 0.9293, 0.9092], ["C", "2i", 0.2863, 0.8416, 0.6876], ["C", "2i", 0.3124, 0.7828, 0.9636], ["C", "2i", 0.3274, 0.6954, 0.7454], ["C", "2i", 0.3392, 0.6669, 0.8831], ["H", "2i", 0.0807, 0.1113, 0.642], ["H", "2i", 0.0984, 0.5353, 0.0946], ["H", "2i", 0.1023, 0.5402, 0.3414], ["H", "2i", 0.1706, 0.2992, -0.0091], ["H", "2i", 0.1754, 0.3091, 0.4848], ["H", "2i", 0.1837, 0.1766, 0.7833], ["H", "2i", 0.2422, 0.0745, 0.3819], ["H", "2i", 0.3457, 0.1182, 0.6445], ["H", "2i", 0.3696, 0.556, 0.9274], ["N", "2i", 0.2394, 0.0454, 0.9787], ["N", "2i", 0.2559, 0.9537, 0.7714], ["N", "2i", 0.2767, 0.8717, 0.5574], ["N", "2i", 0.2912, 0.9146, 0.1961], ["S", "2i", 0.3179, 0.7299, 0.4686], ["S", "2i", 0.3371, 0.7524, 0.137], ["S", "2i", 0.3606, 0.5663, 0.6292]], "relaxed_in": "r²SCAN+rVV10", "starting_structure": "a measured one from the Crystallography Open Database"}, "ground_state": {"method": "r²SCAN+rVV10", "program": "dft", "energy_above_hull_meV_per_atom": 262, "magnetic_order": "ferromagnetic", "kind_of_order_is_decided_in_this_method": false}, "notes_on_the_results": {"notes": ["By Löwdin's projections, N1's p orbital along the axis of Vzz holds 1.58 electrons, and the two across it 1.22 each on average; N2's p orbital along the axis of Vzz holds 1.52 electrons, and the two across it 1.18 each on average; N4's p orbital along the axis of Vzz holds 1.10 electrons, and the two across it 1.46 each on average. These counts move charge from anions to cations, so they compare only between sites with like neighbours, and to about 0.03 electron. In our tests such counts followed large changes of a gradient, but not always those of about 10%.", "Where the asymmetry is near 1, Vzz's sign and axis say little.", "The remaining notes are on the crystal's structure and ground state.", "Its volume ends 6% smaller than in the measured structure from which it began. The calculation leaves out thermal and zero-point expansion.", "The magnetic order is undecided, since a rougher run with opposed spins, which are slight within the atomic spheres, ended near or below parallel spins and wasn't followed up.", "In r²SCAN+rVV10, a gap as narrow as this crystal's is often half the real one, or less."]}, "run_times": {"this_property": ["r²SCAN+rVV10 single point with electric field gradients (58 atoms, 72 k-points, spin-polarised): 45 s on 16 vCPUs (AMD EPYC).", "r²SCAN+rVV10 single point (58 atoms, 72 k-points, spin-polarised): 85 s on 16 vCPUs (AMD EPYC).", "Together these used 35 vCPU-minutes."]}}